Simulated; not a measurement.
{"formula": "Ni2ZrSnO6", "space_group": "R3", "property": "lattice thermal conductivity", "of": {"temperature_K": 600}, "method": {"name": "the phonons' Boltzmann equation with three-phonon, four-phonon and isotope scattering but none by spins, and wave-like tunnelling between branches, on forces from r²SCAN+U", "program": "The DFT code, phono3py 4.13 and FourPhonon 1.3, with our own scripts for the force constants", "known_error": "In our test of r²SCAN near 300 K on 44 crystals that are bonded in three dimensions, it lay typically 13% above single crystals' measured values and 50% above polycrystals', and one in ten was off by a factor of 2. None of those was a metal or a magnet, or held hydrogen."}, "notes": ["The crystal is taken as perfectly ordered, and any mixing of its elements on one kind of site, as in a solid solution, would usually lower the conductivity, and greatly if their masses differ widely.", "The conductivity is a mean over directions, for the perfect lattice as it is at 0 K, whether or not that survives to this temperature.", "The force constants were fitted to the forces in 142 randomly displaced supercells, with Born charges found by perturbation theory with PBEsol+U, on the crystal as relaxed in that, with a U of 6.2 eV on Ni.", "The forces are those of the ferrimagnetic state that was calculated, at 0 K. Heat that the spins carry is left out, and so is their scattering of phonons. That scattering would lower the lattice's part, above all where the spins are disordered. In our test at 300 K, MnF₂, MnO and MnTe, and NiO and Fe₂O₃ with a U, came out at 0.7 to 1.4 times their measured conductivities, but Cr₂O₃ at 3.4 times.", "The strongest bonds set the cubic forces' share, which says little of a loosely held atom.", "The carriers' medians are weighted by the heat that each mode carries, and that of the free path needn't be the product of the other two. These medians follow whichever modes still carry the heat, so more scattering can raise them.", "Branches are counted from the lowest at each wavevector.", "The phonons' mesh has 1,089 wavevectors, and a listed mode's share of the heat is that of all its equivalent wavevectors together. The modes nearest Γ also stand for the longer waves that the mesh misses, so their shares, and those of the lowest frequencies, depend on the mesh.", "Tunnelling between branches is in the conductivity, and is left out of the shares of the heat and of the medians.", "An element's sites are numbered in the order in which the structure lists them.", "The heat capacity and the diffusivity too are the vibrations' alone.", "Wavevectors q are in the reciprocal axes of the conventional cell.", "The values leave out spin–orbit coupling.", "The remaining notes are on the crystal's structure and ground state.", "In our tests on oxides of divalent Mn or Ni, the gap in r²SCAN with a U was mostly too narrow, by up to 1.8 eV.", "r²SCAN+U can choose the wrong magnetic order, or give one to a crystal that really has none."], "structure": {"cell": {"a": 5.228, "c": 14.203}, "sites": [["Ni", "3a", 0, 0, 0], ["Ni", "3a", 0, 0, 0.4963], ["Zr", "3a", 0, 0, 0.2043], ["Sn", "3a", 0, 0, 0.7007], ["O", "9b", 0.0014, 0.6995, 0.6005], ["O", "9b", 0.0303, 0.3604, 0.7653]], "relaxed_in": "r²SCAN+U (U = 2.4 eV on Ni)", "starting_structure": "a calculated one from the Alexandria database"}, "values": {"conductivity_W_per_m_K": 6.1, "conductivity_by_axis_W_per_m_K": {"a": 5.8, "b": 5.8, "c": 6.5}, "isotopically_pure_conductivity_W_per_m_K": 6.1, "conductivity_in_100_nm_grains_W_per_m_K": 4.2, "conductivity_by_axis_within_one_100_nm_grain_W_per_m_K": {"a": 4.1, "b": 4.1, "c": 4.3}, "frequency_below_which_heat_is_carried_in_100_nm_grains_cm-1": {"50%": 90, "90%": 221}, "percent_of_heat_by_the_lowest_three_branches_in_100_nm_grains": 79, "lattice_thermal_diffusivity_mm2_per_s": 1.8, "isochoric_heat_capacity_MJ_per_m3_K": 3.44, "heat_carriers": {"median_free_path_nm": 37, "median_speed_km_per_s": 3.4, "median_lifetime_ps": 8.0, "percent_of_heat_capacity_that_carries_half_the_heat": 0.54}, "frequency_below_which_heat_is_carried_cm-1": {"50%": 69, "90%": 183}, "percent_of_heat_by_frequency_cm-1": {"0 to 25": 5, "25 to 50": 28, "50 to 75": 23, "75 to 100": 16, "100 to 125": 11, "125 to 150": 5, "150 to 175": 2, "175 to 200": 1, "200 to 225": 3, "225 to 250": 3, "over 250": 4}, "percent_of_heat_by_branch": {"1": 37, "2": 23, "3": 26, "4": 2, "5": 1, "6": 2, "7 to 30": 10}, "modes_that_carry_the_most_heat": [{"branch": 3, "at": "q = (1/11, 0, 0)", "equivalent_wavevectors": 6, "frequency_cm-1": 46, "speed_km_per_s": 6.9, "lifetime_ps": 24, "percent_of_heat": 6.6}, {"branch": 1, "at": "q = (1/11, 0, 0)", "equivalent_wavevectors": 6, "frequency_cm-1": 24, "speed_km_per_s": 3.5, "lifetime_ps": 68, "percent_of_heat": 5.0}, {"branch": 1, "at": "q = (1/11, 0, 1/3)", "equivalent_wavevectors": 6, "frequency_cm-1": 35, "speed_km_per_s": 3.4, "lifetime_ps": 62, "percent_of_heat": 4.2}, {"branch": 3, "at": "q = (0, 0, 1/3)", "equivalent_wavevectors": 2, "frequency_cm-1": 50, "speed_km_per_s": 6.3, "lifetime_ps": 34, "percent_of_heat": 3.6}, {"branch": 1, "at": "q = (0, 1/11, 1/3)", "equivalent_wavevectors": 6, "frequency_cm-1": 35, "speed_km_per_s": 3.4, "lifetime_ps": 51, "percent_of_heat": 3.5}, {"branch": 2, "at": "q = (1/11, 0, 0)", "equivalent_wavevectors": 6, "frequency_cm-1": 26, "speed_km_per_s": 3.9, "lifetime_ps": 33, "percent_of_heat": 3.0}, {"branch": 3, "at": "q = (1/11, 0, 1/3)", "equivalent_wavevectors": 6, "frequency_cm-1": 70, "speed_km_per_s": 6.5, "lifetime_ps": 9.7, "percent_of_heat": 2.5}, {"branch": 2, "at": "q = (0, 1/11, 1/3)", "equivalent_wavevectors": 6, "frequency_cm-1": 38, "speed_km_per_s": 3.6, "lifetime_ps": 28, "percent_of_heat": 2.2}], "heat_capacity_weighted_anharmonic_linewidth_percent_of_frequency": 3.7, "cubic_forces_at_classical_thermal_displacements_percent_of_harmonic": 21, "four_phonon_percent_of_heat_carrying_phonons_scattering": 7, "tunnelling_percent_of_conductivity": 9}, "ground_state": {"method": "r²SCAN+U", "program": "dft", "energy_above_hull_meV_per_atom": 51, "magnetic_order": "ferrimagnetic"}, "notes_on_the_results": {"notes": ["The conductivity would be 7% higher without four-phonon scattering, and unchanged in the relaxation-time approximation.", "Our own correction for the longest sound waves, which phono3py's mesh samples poorly, gives 14% of the conductivity.", "The grains' walls are taken to scatter every phonon. The conductivity in grains includes 0.52 W/(m K) of tunnelling, which was calculated again with the walls' scattering added to the modes' widths. The values by axis within one grain include tunnelling.", "Tunnelling isn't calculated again for the mean values without four-phonon scattering and with one isotope of each element, but is held at 0.52 W/(m K).", "By the fitted force constants, the lowest optical mode at Γ is 168 cm⁻¹, moving the atoms mostly along c, with 56% of its kinetic energy on Ni (31% on Ni2 and 25% on Ni1), 25% on Zr and 17% on Sn; and the lowest mode of the waves that double the cell, at q = (0, 1/2, 1), is 104 cm⁻¹, with 36% of its kinetic energy on Sn, 32% on Zr, 19% on Ni and 13% on O. A mode can be low because its atoms are heavy, so these shares needn't show which atom is held most loosely.", "A separate calculation of its harmonic spectrum, by frozen waves, found no imaginary mode at its own wavevectors.", "The remaining notes are on the crystal's structure and ground state.", "Its opposed Ni moments are equal, as in an antiferromagnet, and it counts as ferrimagnetic only because no symmetry relates their sites."]}, "run_times": {"this_property": ["Drawing of randomly displaced supercells: 2 s on 4 vCPUs (Intel Xeon).", "r²SCAN+U single point, 110 runs (spin-polarised): from 8 s (40 atoms, 9 k-points) to 52 s (50 atoms, 2×2×2 k-mesh) on 16 vCPUs, summing to 33 min.", "r²SCAN+U single point, 36 runs (30 atoms, spin-polarised): from 26 s (9 k-points) to 58 s (12 k-points) on 4 vCPUs (Intel Xeon), summing to 23 min.", "PBEsol+U single point, 2 runs (10 atoms, spin-polarised): 10 s (98 k-points) and 23 s (7×7×7 k-mesh) on 4 vCPUs (Intel Xeon).", "PBEsol+U relaxation (10 atoms, 98 k-points, spin-polarised, 5 steps): 15 s on 4 vCPUs (Intel Xeon).", "PBEsol+U single point with band energies (10 atoms, 7×7×7 k-mesh, bands at 92 k-points, spin-polarised): 13 s on 16 vCPUs (Intel Xeon).", "PBEsol+U single point with band energies (10 atoms, 7×7×7 k-mesh, bands at 33 k-points, spin-polarised): 39 s on 4 vCPUs (Intel Xeon).", "PBEsol+U DFPT permittivity and Born charges with their ground state (10 atoms, 98 k-points, further k-points of its own for the field's response, spin-polarised): 19 s on 16 vCPUs (Intel Xeon).", "phono3py and FourPhonon, phonon Boltzmann transport with three-phonon scattering and randomly sampled four-phonon processes, after a fit of force constants to given forces (10 atoms, 1,089 three-phonon q-points): 4.5 min on 16 vCPUs (Intel Xeon).", "Together these used 12 vCPU-hours."]}}